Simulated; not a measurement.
{"formula": "Mg4AgIn5", "space_group": "P4/mmm", "property": "electric field gradients and quadrupole couplings", "method": {"name": "r²SCAN", "program": "dft", "known_error": "In our tests on 74 crystals, 83 quadrupole couplings of various elements lay typically 10% from the measured ones, and within 25% four times in five, though small ones can be far off."}, "notes": ["The gradients are for atoms at rest. Vzz is the tensor's principal value of largest size. A coupling is the size of eQVzz/h, for the isotope's tabulated quadrupole moment Q (Stone, IAEA, INDC(NDS)-0833, 2021). A site's number counts its element's sites in the structure's order.", "Spin–orbit coupling is left out, which can move the gradients at and beside In. In our tests it moved some heavy elements' by next to nothing, and Bi's in Bi₂Se₃ by over half."], "caution": "Some of these results are doubtful; see the notes after them.", "values": {"sites": {"Mg1": {"Vzz_1e21_V_per_m2": 0.12, "asymmetry": 0.0, "isotope": "25Mg", "quadrupole_coupling_size_MHz": 0.598, "highest_NQR_line_MHz": 0.179}, "Mg2": {"Vzz_1e21_V_per_m2": 0.09, "asymmetry": 0.0, "isotope": "25Mg", "quadrupole_coupling_size_MHz": 0.45, "highest_NQR_line_MHz": 0.135}, "Ag": {"Vzz_1e21_V_per_m2": -0.14, "asymmetry": 0.0}, "In1": {"Vzz_1e21_V_per_m2": -4.28, "asymmetry": 0.0, "Vzz_axis": "along c", "isotope": "115In", "quadrupole_coupling_size_MHz": 79.8, "highest_NQR_line_MHz": 13.3}, "In2": {"Vzz_1e21_V_per_m2": -2.73, "asymmetry": 0.0, "Vzz_axis": "along c", "isotope": "115In", "quadrupole_coupling_size_MHz": 51.0, "highest_NQR_line_MHz": 8.5}, "In3": {"Vzz_1e21_V_per_m2": -4.54, "asymmetry": 0.0, "Vzz_axis": "along c", "isotope": "115In", "quadrupole_coupling_size_MHz": 84.7, "highest_NQR_line_MHz": 14.1}}}, "structure": {"cell": {"a": 3.192, "c": 21.721}, "sites": [["Mg", "2g", 0, 0, 0.1947], ["Mg", "2g", 0, 0, 0.3984], ["Ag", "1a", 0, 0, 0], ["In", "1d", 0.5, 0.5, 0.5], ["In", "2h", 0.5, 0.5, 0.0928], ["In", "2h", 0.5, 0.5, 0.2967]], "relaxed_in": "r²SCAN", "starting_structure": "a calculated one from the Alexandria database"}, "ground_state": {"method": "r²SCAN", "program": "dft", "energy_above_hull_meV_per_atom": 24, "magnetic_order": "none"}, "notes_on_the_results": {"notes": ["At In2, a coarser mesh of k-points changes the gradient by 5%.", "By Löwdin's projections, In1's p orbital along the axis of Vzz holds 1.14 electrons, and the two across it 0.83 each on average; In2's p orbital along the axis of Vzz holds 0.99 electrons, and the two across it 0.78 each on average; In3's p orbital along the axis of Vzz holds 1.14 electrons, and the two across it 0.83 each on average. These counts move charge from anions to cations, so they compare only between sites with like neighbours, and to about 0.03 electron. In our tests such counts followed large changes of a gradient, but not always those of about 10%.", "At Mg1, Mg2 and Ag, a coarser mesh of k-points may change the gradient by up to a quarter, or by 0.04 × 10²¹ V/m² where it is small.", "The remaining notes are on the crystal's structure and ground state.", "The crystal's relaxation moved far from the starting structure."]}, "run_times": {"this_property": ["r²SCAN single point with electric field gradients (10 atoms, 1,944 k-points): 11 s on 16 vCPUs (AMD EPYC).", "r²SCAN single point with electric field gradients (10 atoms, 784 k-points): 28 s on 4 vCPUs (AMD EPYC).", "r²SCAN single point (10 atoms, 484 k-points): 24 s on 4 vCPUs (AMD EPYC).", "Together these used 6.4 vCPU-minutes."]}}